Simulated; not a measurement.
{"formula": "BiOI", "space_group": "P4/nmm", "property": "relaxed structure and ground state", "method": {"name": "r²SCANh", "program": "dft", "in_general": "The crystal is relaxed with density functional theory in a plane-wave PAW code, using r²SCANh, a hybrid of r²SCAN with a tenth of exact exchange, with spin. DFT starts from a learned potential's guess (PET-MAD or PET-OMat) where that lies near the starting structure, and from the starting structure too where the guess goes far. A few collinear magnetic orders are tried wherever a moment survives, and the relaxation keeps the starting symmetry unless such an order lowers it. All this is at 0 K, for perfectly ordered crystals, without zero-point energy, spin–orbit coupling, a Hubbard U or long-range dispersion forces. Here r²SCAN relaxes each crystal first and searches its magnetic orders. r²SCANh then relaxes it again on a coarser k-mesh, and its energy is corrected to the usual mesh by the change that r²SCAN shows between the two. That leaves an error of about 2 meV per atom in an insulator, and up to 20 in a metal. Where both functionals give a crystal no moments and a gap of over 0.15 eV, and r²SCAN shows that the coarser mesh displaces its structure, that is corrected in the same way.", "caveats": ["Spin–orbit coupling, which is left out, may narrow this gap. In our tests on 266 insulators with bismuth, pooled over methods from PBE and r²SCAN to hybrids and G₀W₀, it took 0.45 eV off the gap in the median, and up to 1.7."]}, "values": {"volume_Å3_per_atom": 25.52, "density_g_per_cm3": 7.63, "formation_energy_eV_per_atom": -1.025, "band_gap_eV": 2.42, "least_direct_gap_eV": 2.75, "magnetic_order": "none"}, "structure": {"origin_choice": 2, "cell": {"a": 3.993, "c": 9.604}, "sites": [["Bi", "2c", 0.25, 0.25, 0.1262], ["O", "2a", 0.75, 0.25, 0], ["I", "2c", 0.25, 0.25, 0.68]], "relaxed_in": "r²SCANh", "starting_structure": "a measured one from the Crystallography Open Database", "before_relaxation": {"space_group": "P4/nmm", "origin_choice": 2, "cell": {"a": 3.994, "c": 9.155}, "sites": [["Bi", "2c", 0.25, 0.25, 0.1336], ["O", "2a", 0.75, 0.25, 0], ["I", "2c", 0.25, 0.25, 0.6659]]}}, "measured": ["Measured at 295 K: a = 3.994 Å and c = 9.155 Å (Kandanapitiye et al., Inorganic Chemistry, 2014; COD 4341500). The relaxed volume is 4.8% larger. In the measured cell, the relaxed fractional coordinates put every atom within 0.13 Å of its measured place."], "notes_on_the_results": {"notes": ["Relaxed BiOI: space group P4/nmm, 6 atoms in the primitive cell, 25.52 Å³ per atom, 7.63 g/cm³", "Neighbours: Bi has 4 O at 2.34 Å and 4 I at 3.38 Å [BiO₄I₄ square antiprism]. O has 4 Bi at 2.34 Å. I has 4 Bi at 3.38 Å. The shortest Bi–Bi distance is 3.72 Å.", "The strongest bonds, judged by their lengths, form layers, and the shortest contact between those is I–I at 4.46 Å.", "Formation energy: −1.025 eV per atom, from rhombohedral Bi (space group R-3m), O₂ molecules and solid I₂ (space group Cmce).", "Magnetism: no moments.", "r²SCAN had relaxed the crystal to 25.70 Å³ per atom.", "Band gap (r²SCANh): 2.42 eV, indirect, from X to Z. The least direct gap is 2.75 eV, at Z. Spin–orbit coupling, which is left out, may narrow this gap. In our tests on 266 insulators with bismuth, pooled over methods from PBE and r²SCAN to hybrids and G₀W₀, it took 0.45 eV off the gap in the median, and up to 1.7. On this structure r²SCAN's gap is 1.91 eV, from X to a point near k = (0, 0, 0.33), and its least direct gap is 2.22 eV. Here k is in the reciprocal axes of the conventional cell."]}, "run_times": {"this_calculation": ["r²SCAN single point, 3 runs (6 atoms): from 4 s (36 k-points) to 7 s (64 k-points, spin-polarised) on 4 vCPUs (AMD EPYC), summing to 17 s.", "r²SCAN relaxation, 2 runs (6 atoms): 7 s (64 k-points, 5 steps) and 11 s (256 k-points, 3 steps) on 4 vCPUs (AMD EPYC).", "r²SCANh relaxation (6 atoms, 36 k-points, 5 steps): 18 s on 16 vCPUs (AMD EPYC).", "r²SCAN single point with band energies, 2 runs (6 atoms, 64 k-points): 5 s (bands at 15 k-points) and 10 s (bands at 63 k-points) on 4 vCPUs (AMD EPYC).", "r²SCANh single point with band energies (6 atoms, 64 k-points, bands at 1 k-point): 10 s on 16 vCPUs (AMD EPYC).", "Together these used 11 vCPU-minutes."]}}